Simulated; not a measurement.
{"formula": "Y2Al3", "space_group": "Cmce", "property": "relaxed structure and formation energy", "method": {"name": "r²SCAN", "program": "dft", "known_error": "On alloys and other crystals with few anions or none in our tests, it missed measured formation enthalpies by 0.05 eV per atom and volumes by 1.5% on average. Its competing phases and elements may have used any of our builds. Put on one zero, their energies agreed within 0.13 meV per atom in nine of ten, but about one magnetic run in fifty ended in another state."}, "notes": ["A learned potential took the relaxation's first steps, and DFT finished it. No distortion of lower symmetry was looked for, except any that an order of spins or orbitals brings, so the crystal may be unstable against one.", "The hull is built from a list of measured and predicted phases of these elements, in the same method. Most of those were relaxed by a learned potential and then loosely by DFT, which in a few left the potential's cell as it was.", "In our tests the cohesive energies of 22 transition metals missed by 0.4 eV per atom on average, and a compound carries its elements' errors in proportion.", "The states at the Fermi level are averaged over about 0.1 eV.", "A label such as Al1 counts that element's sites, in the structure's order.", "The formation energy is relative to hcp Y (ferromagnetic in r²SCAN, unlike the real metal; the moments lower that metal by about 40 meV per Y atom) and fcc Al."], "values": {"formation_energy_eV_per_atom": -0.481, "energy_above_hull_meV_per_atom": 59, "cohesive_energy_eV_per_atom": 4.28, "band_gap_eV": 0.0, "states_at_fermi_level_per_eV_per_atom": 0.7, "unenhanced_sommerfeld_coefficient_mJ_per_K2_per_mol_of_atoms": 1.65, "density_g_per_cm3": 3.78, "volume_Å3_per_atom": 22.75, "magnetic_order": "none", "dimensions_of_bonding": 3, "is_polar": false, "nearest_neighbours_Å": {"Al–Al": 2.63, "Y–Al": 3.1}, "neighbours": {"Y": "10 Al at 3.10 to 3.61 Å and 5 Y (1 at 3.56, 2 at 3.69 and 2 at 3.74 Å)", "Al1": "4 Al at 2.63 Å and 8 Y (4 at 3.32, 2 at 3.56 and 2 at 3.61 Å) [icosahedron]", "Al2": "4 Al (2 at 2.63 and 2 at 2.80 Å) and 6 Y (2 at 3.10, 2 at 3.14 and 2 at 3.22 Å)"}, "lowest_mixture_of_other_formulas": [{"formula": "YAl2", "space_group": "Fd-3m", "share_of_atoms": 0.6, "formation_energy_eV_per_atom": -0.581, "structure_is_from": "the Materials Project"}, {"formula": "YAl", "space_group": "Pbcm", "share_of_atoms": 0.4, "formation_energy_eV_per_atom": -0.479, "structure_is_by_analogy": true}], "energy_above_that_mixture_meV_per_atom": 59}, "structure": {"cell": {"a": 5.61, "b": 10.265, "c": 7.901}, "sites": [["Y", "8f", 0, 0.1564, 0.402], ["Al", "4a", 0, 0, 0], ["Al", "8e", 0.25, 0.3992, 0.25]], "relaxed_in": "r²SCAN", "before_relaxation": {"source": "a calculated one from the Alexandria database", "space_group": "Cmce", "cell": {"a": 5.569, "b": 10.313, "c": 7.95}, "sites": [["Y", "8f", 0, 0.1562, 0.4023], ["Al", "4a", 0, 0, 0], ["Al", "8e", 0.25, 0.3986, 0.25]]}}, "notes_on_the_results": {"notes": ["Another structure of this formula, one from Alexandria in space group Fdd2, lies 14 meV per atom below the crystal. That structure has a formation energy of −0.495 eV per atom and 22.6 Å³ per atom, and is listed with 10 atoms in its primitive cell. On its own mesh of k-points, that structure's gap is zero in r²SCAN.", "No lower state came from starting with parallel or opposed spins. The first, coarse run had moments, which died in the relaxation."]}, "run_times": {"relaxation_and_ground_state": ["The learned potential PET-MAD, first guess at the structure, which DFT may not use (10 atoms): 19 s on 4 vCPUs (AMD EPYC).", "r²SCAN single point, 8 runs (10 atoms): from 9 s (160 k-points, light settings) to 44 s (160 k-points, spin-polarised, light settings) on 4 vCPUs (Intel Xeon), summing to 3.8 min.", "r²SCAN single point, 3 runs (spin-polarised, light settings): from 7 s (10 atoms, 160 k-points) to 15 s (20 atoms, 80 k-points) on 16 vCPUs, summing to 31 s.", "r²SCAN relaxation, 2 runs (10 atoms, 180 k-points, spin-polarised, 6 steps): 10 to 21 s each on 16 vCPUs.", "r²SCAN single point with band energies (10 atoms, 245 k-points, bands at 188 k-points): 5 s on 16 vCPUs (AMD EPYC).", "Together these used 34 vCPU-minutes."]}}